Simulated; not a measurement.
{"material": "amorphous Zr₆₁Si₃₉", "nominal_atomic_percent": {"Si": 39.0, "Zr": 61.0}, "how_its_cells_were_made": "The learned potential PET-MAD-S 1.6 cooled 6 melts of about 100 atoms (starting temperature 2300 to 2700 K) at 26 to 30 K/ps, with its pressure corrected to DFT's, to 45% of their starting temperature, and then to 300 K in a few ps. VASP, in r²SCAN at one k-point, without spin, then relaxed each glass's atoms and volume at 0 K. So fast a quench leaves more disorder than a real glass has, and the composition may really crystallise or unmix.", "cell": "Number 6 of 6. One cell's values scatter about the glass's.", "atoms_in_the_cell": {"Si": 39, "Zr": 61}, "structure": {"method": "A learned potential's quench, relaxed in r²SCAN by VASP.", "cubic_cell_side_angstrom": 12.469, "positions_angstrom": {"Si": [[11.38, 12.47, 7.42], [11.42, 2.4, 3.59], [4.8, 9.22, 4.7], [7.85, 1.34, 3.4], [1.85, 4.38, 11.8], [4.04, 8.39, 6.97], [4.13, 5.04, 3.19], [1.31, 2.84, 3.46], [9.08, 9.53, 1.62], [5.17, 4.3, 6.89], [7.38, 5.82, 3.86], [0.71, 11.35, 4.59], [9.29, 8.89, 7.32], [2.14, 6.28, 4.51], [10.91, 11.27, 1.58], [11.42, 4.88, 2.49], [10.25, 0.35, 9.54], [7.89, 1.04, 12.39], [5.1, 2.21, 9.99], [1.17, 7.59, 0.53], [2.83, 1.23, 7.11], [6.35, 11.46, 7.85], [6.08, 6.61, 10.89], [1.17, 9.71, 11.53], [6.49, 11.16, 11.29], [5.48, 1.05, 2.8], [12.24, 7.45, 5.6], [2.62, 0.15, 1.08], [6.96, 2.94, 11.4], [2.55, 5.8, 9.97], [5.39, 9.02, 1.16], [9.74, 4.0, 1.06], [0.64, 3.72, 7.35], [8.79, 10.01, 5.02], [8.05, 1.85, 5.82], [1.67, 11.63, 10.1], [0.56, 8.58, 7.69], [9.5, 4.67, 9.14], [10.07, 7.8, 10.4]], "Zr": [[9.33, 11.41, 11.81], [8.34, 10.12, 9.47], [2.01, 9.05, 5.14], [7.88, 7.06, 8.83], [7.12, 3.21, 1.51], [4.13, 12.3, 9.34], [10.96, 6.69, 7.9], [0.38, 0.47, 2.54], [7.47, 0.79, 9.65], [7.16, 11.54, 1.66], [1.86, 6.25, 7.27], [4.62, 4.4, 11.6], [11.14, 9.49, 3.52], [8.83, 11.88, 7.13], [3.63, 7.56, 11.82], [7.94, 4.87, 6.51], [10.23, 2.57, 7.52], [5.48, 9.26, 9.46], [7.05, 8.66, 3.27], [5.57, 1.63, 7.16], [3.13, 3.46, 8.73], [3.81, 10.63, 11.99], [12.42, 2.89, 0.62], [6.73, 8.99, 6.63], [5.2, 0.91, 12.44], [3.53, 2.72, 1.91], [2.66, 9.19, 9.19], [12.19, 4.75, 5.04], [5.9, 6.27, 1.43], [9.19, 3.72, 3.97], [3.4, 7.86, 2.57], [4.76, 6.4, 8.55], [5.98, 3.29, 4.41], [3.08, 0.73, 4.37], [0.4, 1.52, 5.73], [12.34, 4.31, 9.82], [9.31, 6.67, 2.0], [11.35, 10.06, 6.24], [1.29, 10.14, 1.79], [11.67, 10.32, 9.4], [5.03, 6.52, 5.2], [2.5, 1.69, 11.31], [12.47, 7.29, 2.89], [8.41, 5.46, 11.66], [9.78, 2.59, 11.11], [11.6, 5.74, 12.4], [4.09, 11.11, 6.54], [12.28, 12.31, 11.99], [0.42, 7.41, 10.22], [0.51, 1.41, 9.05], [9.49, 7.24, 5.16], [9.92, 1.31, 1.6], [1.73, 5.15, 2.01], [1.4, 11.36, 7.3], [2.89, 3.74, 5.45], [11.22, 8.92, 0.11], [6.52, 11.83, 4.9], [10.06, 0.08, 4.48], [4.23, 11.01, 2.74], [6.82, 4.13, 9.12], [7.58, 8.63, 12.04]]}}, "density": {"method": "The volume that VASP's r²SCAN gave after the learned potential's quench.", "known_error": "Against 31 measured amorphous metals it was 3% high on average, and its root-mean-square error in a change was 9%.", "g_per_cm3": 5.7}, "resistivity": {"method": "Calculated by the Kubo–Greenwood formula, in r²SCAN without spin, by our plane-wave PAW DFT code, at 500 eV on a shifted 3×3×3 mesh. The formula's delta function is broadened to a half-width of 0.1 eV at 1/e of its height. The conductivity is averaged over the axes. The structure is VASP's relaxed one, with no thermal motion, so the temperature enters only by the Fermi function. Spin–orbit coupling, localisation beyond the cell, and a real sample's impurities, voids and surfaces are left out.", "known_error": "It narrowly missed our bar on 93 measured amorphous metals with under 40% of Mn, Fe and Co. It was about 10% low on average, and the root-mean-square error of the logarithm was 26% (32% among films), against 53% for one constant. By a split made afterwards, the 71 that are based on transition metals give 21% against 28%, with 83% of clearly different pairs in the right order, where our bar is 85%. All ten that measure over 300 µΩ cm came out at 0.4 to 0.7 of that. Only one of the 93 held nitrogen, and none was a boride or phosphide of an early transition metal.", "at_300_k_microohm_cm": 218.0, "at_other_broadenings_microohm_cm": {"0.05 eV": 222.0, "0.2 eV": 215.0, "0.4 eV": 206.0}, "notes_on_the_results": {"cautions": ["The ten checked alloys that were calculated at over 200 µΩ cm came out at 0.5 to 1.4 of their measured values, and mostly too low."]}}, "density_of_states": {"method": "Our sums over the same levels, in r²SCAN without spin, by our plane-wave PAW DFT code, each broadened by exp(−x²/s²) with s = 0.15 eV, and counting both spins.", "known_error": "It wasn't checked against measurements. A measured Sommerfeld coefficient is larger than the bare one, by the electrons' coupling to vibrations and spins.", "at_the_fermi_level_per_ev_and_atom": 0.64}, "run_times": ["r²SCAN ground state and Kubo–Greenwood sums in our DFT code (100 atoms): 204 s on 16 vCPUs (AMD EPYC)."]}